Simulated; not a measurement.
{"formula": "Zr3TiZn2", "space_group": "Cmmm", "property": "Bader charges", "method": {"name": "r²SCAN, with Bader's analysis of the density", "program": "our DFT code", "known_error": "In our tests on over 100 crystals, our DFT code's and VASP's mean charges of an element differed by 0.01 e in the median, and by about 0.3 e at most, in perchlorates, where our DFT code's match a calculation with all the electrons."}, "notes": ["Sites are numbered by element in the order of the structure's list, and are given only where an element's atoms differ by 0.05 e or more.", "A Bader charge is not an oxidation state: in a salt it's usually smaller, and in an alloy it also counts how the atoms share the space.", "Our own script averages the atoms' charges, and gives any maximum of the density on a bond between two like atoms of a non-metal or metalloid to those atoms.", "Electrons between the atoms, as in an electride, count as an atom's unless the density has a maximum there.", "The remaining notes are on the crystal's structure and ground state.", "r²SCAN can give a metal moments that are too large, or that the real one lacks, and can choose the wrong order."], "structure": {"cell": {"a": 4.721, "b": 14.506, "c": 3.366}, "sites": [["Zr", "2a", 0, 0, 0], ["Zr", "4i", 0, 0.3278, 0], ["Ti", "2c", 0.5, 0, 0.5], ["Zn", "4j", 0, 0.1586, 0.5]], "relaxed_in": "r²SCAN", "starting_structure": "a calculated one from the Alexandria database"}, "values": {"mean_charges_e": {"Zr": 0.77, "Ti": 0.24, "Zn": -1.28}, "charges_of_unlike_sites_e": {"Zr1": 0.59, "Zr2": 0.87}, "mean_basin_volumes_Å3": {"Zr": 18.7, "Ti": 16.4, "Zn": 21.4}}, "ground_state": {"method": "r²SCAN", "program": "our DFT code", "energy_above_hull_meV_per_atom": 26, "magnetic_order": "antiferromagnetic"}, "run_times": {"this_property": ["Our DFT code, r²SCAN single point with Bader charges (12 atoms, 384 k-points, spin-polarised): 39 s on 16 vCPUs (Intel Xeon)."]}}